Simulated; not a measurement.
{"formula": "AgPO4", "space_group": "C2/c", "property": "band gap", "method": {"name": "HSE06, without phonons or spin–orbit coupling, but for the values that name the coupling", "program": "dft", "known_error": "In our one test on a compound with trivalent Cu, Ag or Au, the mixed-valent AgO, HSE06's gap was a few tenths of an eV narrower than the measured one, though it often overstates other metals' gaps between d levels."}, "notes": ["Coordinates of k are in the reciprocal axes of the conventional cell."], "caution": "The crystal's structure or ground state is in some doubt; see the notes after the results.", "structure": {"cell": {"a": 7.785, "b": 5.652, "c": 7.56, "beta": 97.63}, "sites": [["Ag", "4c", 0.25, 0.25, 0], ["P", "4e", 0, 0.0847, 0.25], ["O", "8f", 0.0176, 0.2373, 0.0835], ["O", "8f", 0.1692, 0.0601, 0.782]], "relaxed_in": "r²SCAN", "starting_structure": "a calculated one from the Alexandria database"}, "values": {"band_gap_eV": 2.38, "gap_type": "direct", "valence_top_at": "zone-boundary point k = (1, 0, 0)", "conduction_bottom_at": "zone-boundary point k = (1, 0, 0)", "least_direct_gap_eV": 2.38, "band_gap_with_spin_orbit_eV": 2.39}, "ground_state": {"method": "r²SCAN", "program": "dft", "energy_above_hull_meV_per_atom": 47, "band_gap_eV": 1.24, "magnetic_order": "none"}, "notes_on_the_results": {"notes": ["The gap with spin–orbit coupling is HSE06's, plus the 0.01 eV that the coupling adds to the gap in r²SCAN on this structure.", "In hindsight, the test on AgO probably shows no error of HSE06's.", "The remaining notes are on the crystal's structure and ground state.", "Learned potentials relaxed some other structures of this formula and put them higher, and DFT didn't calculate them, so one may still be lower."]}, "run_times": {"this_property": ["HSE06 single point with band energies (12 atoms, 108 k-points, bands at 5 k-points): 28 s on 16 vCPUs (AMD EPYC).", "r²SCAN+SOC single point with band energies (12 atoms, 63 k-points, with a search for the band edges over many further k-points): 12 s on 16 vCPUs (AMD EPYC).", "Together these used 11 vCPU-minutes.", "Of these, the runs added for a study of the band edges with spin–orbit coupling (methods run: r²SCAN+SOC) used 3.2 vCPU-minutes.", "A calculation may also rest on runs that weren't added for it."]}}